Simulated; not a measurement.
{"formula": "Ca3Bi2Te6", "space_group": "R-3m", "property": "refractive index and optical absorption", "method": {"name": "r²SCAN+rVV10 by independent particles, moved to HSE06's gap, without excitons, local fields, phonons or spin–orbit coupling", "program": "dft", "known_error": "In our test on PbTe, whose gap spin–orbit coupling nearly closes, this method falsely made it a solar cell of 28% efficiency."}, "notes": ["Local fields would lower the index and the absorption most for light polarised perpendicular to its layers. In our tests on four layered semiconductors, that index less the one within the layers was 0.2 to 0.6 too high, so a large birefringence may be half the real one, and a small one many times too small or of the wrong sign. If p, d or f levels of Bi and Te form a band edge, spin–orbit coupling mixes them, which can brighten a weak or forbidden transition, though not one that parity forbids, and can shrink the spread between polarisations.", "The onsets share the error of HSE06's gap. In our tests on 56 compounds of Tl, Pb or Bi, HSE06 without spin–orbit coupling missed the measured gap by 0.5 eV on average, and was usually too wide.", "The remaining notes are on the crystal's structure and ground state.", "The ground state's two gaps alone don't show whether spin–orbit coupling has inverted the bands.", "Without spin–orbit coupling, the gap in r²SCAN+rVV10 of a compound of Pb, Bi or Po can be far wider than the real one, as it is in PbTe and Bi₂Te₃.", "With spin–orbit coupling a gap in r²SCAN+rVV10 is usually too narrow, unless the bands are inverted, so it needn't be nearer the real one than the gap without."], "caution": "Some of these results are doubtful; see the notes after them.", "values": {"refractive_index_at_long_wavelengths": 3.39, "electronic_permittivity": 11.5, "refractive_index_at_589_nm": 4.52, "refractive_index_at_589_nm_by_polarisation": {"across c": 4.76, "along c": 4.05}, "birefringence_at_long_wavelengths": 0.168, "birefringence_at_589_nm": 0.708, "abbe_number": null, "onset_of_direct_absorption_at_1_per_μm_eV": 1.6, "onset_above_band_gap_eV": 0.26, "onset_of_direct_absorption_at_10_per_μm_eV": 1.98, "direct_absorption_at_589_nm_per_μm": 19, "efficiency_of_an_ideal_solar_cell_0.5_μm_thick_by_direct_absorption_percent": 26.9}, "structure": {"cell": {"a": 4.447, "c": 64.542}, "sites": [["Ca", "3a", 0, 0, 0], ["Ca", "6c", 0, 0, 0.2762], ["Bi", "6c", 0, 0, 0.4509], ["Te", "6c", 0, 0, 0.0858], ["Te", "6c", 0, 0, 0.1899], ["Te", "6c", 0, 0, 0.3619]], "relaxed_in": "r²SCAN+rVV10", "starting_structure": "a calculated one, made by putting other elements into a structure from the Materials Project or the Crystallography Open Database and relaxing it with the learned potential PET-OMat"}, "ground_state": {"method": "r²SCAN+rVV10", "program": "dft", "energy_above_hull_meV_per_atom": 15, "magnetic_order": "none"}, "notes_on_the_results": {"notes": ["Spin–orbit coupling takes much of HSE06's gap, so this spectrum, which lacks it, may be far from the real one.", "Every transition is moved up by 0.20 eV, which makes the least direct gap 1.35 eV, as in HSE06. That is also its band gap.", "The transition across r²SCAN+rVV10's least direct gap, at Γ, is weak: its Kane energy 2|p|²/m is 0.38 eV, as a mean over polarisations (0.00 across c and 1.1 along c). The first transition at that point whose mean Kane energy is 1 eV or more lies 0.34 eV higher.", "Some polarisation reaches 1 per μm at 1.46 eV, and at 1.66 eV all of them do, a spread of 0.20 eV. By axis, it is first reached at 1.66 eV across c and 1.46 eV along c.", "Up to 8 eV, the mean ε₂, smoothed, has a peak of 22 at 3.3 eV.", "Light of 589 nm lies above the direct gap, so the index there is the real part of a complex one, which we haven't tested and which can change fast with the wavelength. The mean index rises by 0.2414 from 656 to 486 nm, for an Abbe number of 14.5, which doesn't count, since the crystal absorbs at or near those wavelengths.", "Sunlight (AM1.5G) offers 34.8 mA/cm² above the band gap of 1.35 eV, of which a film 500 nm thick on a mirror, with no reflection at its front, absorbs 28.0. With only the radiative loss of a perfect absorber with that gap, a film's efficiency would be 26.9%.", "Spin–orbit coupling, which is left out, narrows the least direct gap by 1.11 eV, and may move the onsets by as much. A solar cell's efficiency could be far from this one.", "Spin–orbit coupling may invert these bands, which would make this spectrum's edge false."]}, "run_times": {"this_property": ["HSE06 single point with band energies (11 atoms, 49 k-points, bands at 2 k-points): 90 s on 16 vCPUs (Intel Xeon).", "r²SCAN+rVV10 single point with independent-particle optics, 2 runs (11 atoms, 49 k-points): 38 s (1 k-point for the optics, 34 empty bands) and 7.2 min (79 empty bands) on 4 vCPUs (Intel Xeon).", "Together these used 55 vCPU-minutes."]}}